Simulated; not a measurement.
{"formula": "BaSrMg2F8", "space_group": "I-4", "property": "Pockels effect", "method": {"name": "r²SCAN perturbation theory for χ⁽²⁾, the Raman tensors, the Born charges and the vibrations at Γ, in a clamped cell at 0 K and at low optical frequency", "program": "The DFT code, with our own scripts for combining those by Veithen, Gonze and Ghosez's formula", "known_error": "In our tests on ten bulk crystals with gaps over 1.5 eV in r²SCAN, a main entry was typically 16% from the measured one and 0.6 to 1.3 times it, but three or four times off against films of AlN and GaN, and other entries were rougher."}, "notes": ["r is in Voigt's notation, with x, y and z along a, b and c. Symmetry gives the entries that aren't listed, and all change sign in the inverted crystal.", "Each largest value is over all polarisations of the light and directions of the field. The field's sense, which isn't given, is the one that makes r positive, and its parts' signs follow that.", "A field E changes the refractive index n by −n³rE/2.", "The remaining notes are on the crystal's structure and ground state.", "The gap of a halide in r²SCAN is typically 25 to 35% too narrow, by our tests."], "structure": {"cell": {"a": 5.538, "c": 11.938}, "sites": [["Ba", "2a", 0, 0, 0], ["Sr", "2c", 0, 0.5, 0.25], ["Mg", "2b", 0, 0, 0.5], ["Mg", "2d", 0, 0.5, 0.75], ["F", "8g", 0.1442, 0.2478, 0.4137], ["F", "8g", 0.1668, 0.744, 0.8289]], "relaxed_in": "r²SCAN", "starting_structure": "a calculated one from the Alexandria database"}, "values": {"largest_r_pm_per_V": 0.39, "largest_n3r_pm_per_V": 1.16, "largest_n3r_over_the_permittivity_along_the_field_pm_per_V": 0.11, "of_the_largest_r": {"light_polarised": "at θ = 48° from z and φ = 6° from x", "field": "at θ = 73° from z and φ = 1° from x", "electrons_part_pm_per_V": 0.03, "ions_part_pm_per_V": 0.36, "clamped_permittivity_along_the_field": 10.9, "vibrations_that_give_most": [{"frequency_cm-1": 105, "part_pm_per_V": 0.29, "kinetic_energy": "48% on F, 30% on Sr and 14% on Ba"}, {"frequency_cm-1": 225, "part_pm_per_V": -0.18, "kinetic_energy": "77% on F and 19% on Mg"}, {"frequency_cm-1": 246, "part_pm_per_V": 0.16, "kinetic_energy": "86% on F and 13% on Mg"}]}, "of_the_largest_n3r_over_the_permittivity": {"light_polarised": "at θ = 52° from z and φ = 6° from x", "field": "at θ = 49° from z and φ = 1° from x", "refractive_index": 1.442, "r_pm_per_V": 0.36, "electrons_part_pm_per_V": 0.03, "ions_part_pm_per_V": 0.33, "clamped_permittivity_along_the_field": 9.56, "vibrations_that_give_most": [{"frequency_cm-1": 105, "part_pm_per_V": 0.22, "kinetic_energy": "48% on F, 30% on Sr and 14% on Ba"}, {"frequency_cm-1": 225, "part_pm_per_V": -0.14, "kinetic_energy": "77% on F and 19% on Mg"}]}, "r_pm_per_V": {"r51": 0.37, "r13": 0.21, "r41": 0.05, "r63": 0.04}, "electrons_parts_pm_per_V": {"r51": 0.02, "r13": 0.02, "r41": 0.01, "r63": 0.01}, "ions_parts_pm_per_V": {"r51": 0.35, "r13": 0.18, "r41": 0.04, "r63": 0.04}, "refractive_indices_for_light_polarised": {"across c": 1.439, "along c": 1.447}}, "ground_state": {"method": "r²SCAN", "program": "dft", "energy_above_hull_meV_per_atom": 88, "magnetic_order": "none"}, "notes_on_the_results": {"notes": ["The electrons' response keeps r²SCAN's own gap, which is about 7.5 eV on its k-mesh, though a mesh can miss the band edges. The cell is clamped, as above its acoustic resonances, so the part that a piezoelectric strain adds is left out.", "An assumed error of 0.06 eV/Å² in the force constants could change the largest r by about 0.05 pm/V.", "The product n³r is largest for about the same light and field as r.", "An assumed error of 0.06 eV/Å² in the force constants could change the r in the largest n³r over the permittivity by about 0.04 pm/V."]}, "run_times": {"this_property": ["r²SCAN DFPT Raman tensors and χ⁽²⁾ with their ground state (12 atoms, 3×3×3 k-mesh, 4×4×4 k-mesh for the density and further k-points of its own for the field's response): 25 s on 16 vCPUs (Intel Xeon).", "r²SCAN DFPT Γ-point phonons, permittivity and Born charges with their ground state (12 atoms, 4×4×4 k-mesh, further k-points of its own for the field's response): 35 s on 16 vCPUs (Intel Xeon).", "Together these used 16 vCPU-minutes."]}}